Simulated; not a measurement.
{"formula": "Tl2AmP4O12", "space_group": "I-4", "property": "effective masses", "method": {"name": "r²SCAN without spin–orbit coupling or phonons, as the bare bands' conductivity masses, averaged over each edge's carriers at 300 K", "program": "The DFT code and BoltzTraP2 26.3.1"}, "notes": ["A carrier's mass is the harmonic mean over directions.", "The distance to the next band is the least at one k-point, among the states within 0.1 eV of the edge.", "A density-of-states mass is that of one band with both spins which would hold as many carriers.", "The moments are held in their order, which a real crystal may have lost at 300 K. Another order, even of nearly the same energy, can halve or double a heavy mass.", "Values are capped at 50 mₑ. A heavier mass is only rough, and the interpolation's noise can make it far too light.", "In reality an actinide's 5f bands are much changed by spin–orbit coupling and by correlation, which are left out, so the figures for any edge that is made of them are only a rough guide.", "Coordinates of k are in the reciprocal axes of the conventional cell.", "The remaining notes are on the crystal's structure and ground state.", "Nearly all the compounds of Am from which the hull is built are copies of like elements' compounds, so a missing competing phase is likelier than usual.", "A partly filled 5f shell has several states in r²SCAN, and a calculation can end in one that is up to 0.1 eV per atom above the lowest, with another gap and another ranking of the magnetic orders. In our tests against measurement, r²SCAN bound trivalent americium too weakly, by about 0.8 eV for each Am atom, and tetravalent by 0.4. So it can make americium divalent where it really isn't.", "The ground state's moments on americium are the spins alone, without the orbital moments that spin–orbit coupling brings. In trivalent americium, the usual kind, the orbital moment cancels the spin, so americium may really have no moment.", "r²SCAN puts the filled 5f levels of americium too high and the empty ones too low, so the real gap may be much wider than r²SCAN's, as it was by 1.5 to 2 eV in our tests of three dioxides.", "With spin–orbit coupling a gap in r²SCAN is usually too narrow, so it needn't be nearer the real one than the gap without.", "r²SCAN can choose the wrong magnetic order, or give one to a crystal that really has none."], "caution": "Some of these results are doubtful; see the notes after them.", "values": {"electron_mass_mₑ": 1.6, "electron_masses_by_direction_mₑ": {"in the ab plane": 3.0, "along c": 0.8}, "electron_density_of_states_mass_mₑ": 1.4, "effective_density_of_conduction_states_at_300_K_per_cm3": 4e+19, "conduction_bottom_at": "zone-boundary point k = (0, 0, 1)", "distance_to_the_next_conduction_band_of_its_spin_eV": 0.72, "distance_to_the_conduction_bottom_of_the_other_spin_eV": 0.08, "hole_mass_mₑ": "over 50", "hole_masses_by_direction_mₑ": {"in the ab plane": "over 50", "along c": 50}, "hole_density_of_states_mass_mₑ": 11, "effective_density_of_valence_states_at_300_K_per_cm3": 9.4e+20, "valence_top_at": "Γ", "distance_to_the_next_valence_band_of_its_spin_eV": 0.05, "distance_to_the_valence_top_of_the_other_spin_eV": "over 3"}, "structure": {"cell": {"a": 7.583, "c": 10.284}, "sites": [["Tl", "4e", 0, 0, 0.1674], ["Am", "2c", 0, 0.5, 0.25], ["P", "8g", 0.1543, 0.2158, 0.5315], ["O", "8g", 0.0525, 0.8098, 0.5658], ["O", "8g", 0.12, 0.6804, 0.0447], ["O", "8g", 0.1881, 0.7512, 0.3428]], "relaxed_in": "r²SCAN", "starting_structure": "a guess, made by putting other elements into another crystal's structure, with its cell estimated from like compounds, by learned potentials and a fit to DFT's volumes"}, "ground_state": {"method": "r²SCAN", "program": "dft", "energy_above_hull_meV_per_atom": 41, "magnetic_order": "ferromagnetic"}, "notes_on_the_results": {"notes": ["Spin–orbit coupling, which is left out, takes much of r²SCAN's gap, so the real masses may be far from these, and even several times lighter.", "Holes, whose edge lies at Γ: 63 mₑ in the ab plane and 49.9 along c, with a harmonic mean of 58. Their density-of-states mass, that of one band with both spins which would hold as many carriers as all their valleys do, is 11.2 mₑ. At the edge's own wavevector, the next band of its spin lies 0.12 eV lower. Among the states within 0.1 eV of the edge, that vertical distance falls to about 0.05 eV. The other spin's edge lies about 4.63 eV lower.", "The gap of these bands, 0.22 eV, is well under HSE06's, 1.29, so their edges may be other states than the real ones, or have other shapes.", "The remaining notes are on the crystal's structure and ground state.", "The spins lie 7.4 Å or more apart and hardly couple, so they would be paramagnetic at all but the lowest temperatures."], "on_the_method": {"known_error": "We have no test on magnets or on bands as narrow as its holes', whose masses depend strongly on the functional, and whose real carriers often hop as small polarons."}}, "run_times": {"this_property": ["r²SCAN single point with band energies, 5 runs (19 atoms, 128 k-points, spin-polarised): from 70 s (bands at 32 k-points) to 2.6 min (bands at 186 k-points) on 16 vCPUs, summing to 9.5 min.", "BoltzTraP2, band interpolation and Boltzmann transport (19 atoms, 9 bands, 403 irreducible k-points): 5 s on 4 vCPUs (AMD EPYC).", "Together these used 2.5 vCPU-hours."]}}